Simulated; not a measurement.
{"formula": "TiSnSe4", "space_group": "P2/m", "property": "phonon spectrum", "method": {"name": "harmonic phonons by finite displacements in r²SCAN+rVV10", "program": "Our DFT code for the forces and phonopy 4.13 for the interpolation, with our own scripts for the force constants and sums", "known_error": "In our tests of r²SCAN, 11 of 136 crystals with a measured structure had an imaginary mode, and in 7 crystals whose lowest mode was at 20i to 73i cm⁻¹, VASP's lay within 9 cm⁻¹ of it."}, "notes": ["The force constants are from frozen waves at 8 distinct wavevectors, on a superlattice that is at least 7 Å across.", "The electrons are smeared by 0.15 eV, which weakens any anomaly that comes from the Fermi surface.", "The zone's boundary is listed only where a wave doubles the cell.", "In a metal an imaginary mode can depend on the functional: in our test on a compound without moments, one of about 70i cm⁻¹ in r²SCAN was a real 75 in PBEsol.", "The k-points can move a metal's low modes far: in our tests a denser mesh raised one by half in one metal, and made a large imaginary one real in another.", "The dispersion's lines are in the reciprocal axes of the conventional cell, and run from Γ up to the wave that doubles the primitive cell. A point with * is interpolated, which is least sure for the lowest branches, and can make a real mode imaginary. On a superlattice under 10 Å across, a low mode with * can be off by half or more, as one was in our test of HfVGe.", "A negative frequency is an imaginary one.", "Wavevectors q are in the reciprocal axes of the conventional cell.", "The values leave out spin–orbit coupling."], "caution": "Some of these results are doubtful; see the notes after them.", "structure": {"cell": {"a": 6.558, "b": 3.678, "c": 6.522, "beta": 109.86}, "sites": [["Ti", "1a", 0, 0, 0], ["Sn", "1e", 0.5, 0.5, 0], ["Se", "2m", 0.2338, 0, 0.7486], ["Se", "2n", 0.2348, 0.5, 0.2457]], "relaxed_in": "r²SCAN+rVV10", "starting_structure": "a calculated one from the Alexandria database"}, "values": {"has_imaginary_modes": true, "most_imaginary_frequency_cm-1": -61, "most_imaginary_at": "Γ", "highest_frequency_cm-1": 285, "optical_frequencies_at_gamma_cm-1": [-61, 44, 79, 99, 113, 127, 127, 128, 144, 166, 168, 176, 189, 253, 275], "frequencies_at_zone_boundary_cm-1": {"q = (0, 0, 1/2)": [-59, 19, 22, 43, 51, 76, 96, 112, 125, 128, 131, 149, 166, 167, 174, 184, 252, 285], "q = (1/2, 0, 0)": [-59, 30, 38, 53, 57, 86, 97, 122, 129, 143, 150, 159, 162, 167, 184, 215, 228, 263], "q = (1/2, 0, 1/2)": [-58, 42, 43, 55, 62, 83, 91, 120, 130, 140, 150, 161, 165, 168, 185, 216, 233, 254], "q = (1/2, 1/2, 1/2)": [21, 48, 56, 80, 102, 111, 114, 123, 132, 149, 157, 161, 174, 176, 188, 189, 248, 270], "q = (1/2, 1/2, 0)": [28, 53, 54, 79, 100, 115, 116, 126, 129, 156, 162, 162, 169, 173, 185, 188, 251, 260], "q = (0, 1/2, 0)": [43, 52, 53, 81, 114, 119, 120, 131, 134, 149, 159, 162, 169, 180, 192, 207, 212, 237], "q = (0, 1/2, 1/2)": [46, 50, 58, 85, 107, 115, 125, 130, 134, 147, 158, 162, 166, 183, 196, 203, 213, 236]}, "dispersion_cm-1": {"(ζ, 0, 0)": {"ζ = 0": [-61, 0, 0, 0, 44, 79, 99, 113, 127, 127, 128, 144, 166, 168, 176, 189, 253, 275], "ζ = 1/8*": [-61, -2, 15, 30, 45, 77, 99, 117, 127, 127, 132, 147, 166, 168, 176, 190, 253, 272], "ζ = 1/4*": [-60, 11, 29, 44, 57, 73, 99, 125, 127, 128, 142, 153, 166, 168, 178, 194, 250, 265], "ζ = 3/8*": [-59, 22, 42, 43, 65, 77, 99, 123, 129, 137, 149, 157, 164, 167, 182, 205, 239, 263], "ζ = 1/2": [-59, 30, 38, 53, 57, 86, 97, 122, 129, 143, 150, 159, 162, 167, 184, 215, 228, 263]}, "(0, ζ, 0)": {"ζ = 0": [-61, 0, 0, 0, 44, 79, 99, 113, 127, 127, 128, 144, 166, 168, 176, 189, 253, 275], "ζ = 1/8*": [16, 27, 35, 44, 56, 97, 97, 117, 118, 130, 142, 146, 163, 163, 181, 191, 248, 263], "ζ = 1/4*": [25, 41, 57, 85, 91, 107, 110, 120, 138, 139, 154, 157, 157, 162, 192, 202, 226, 238], "ζ = 3/8*": [31, 50, 65, 81, 106, 113, 120, 130, 140, 150, 151, 160, 171, 177, 193, 208, 219, 224], "ζ = 1/2": [43, 52, 53, 81, 114, 119, 120, 131, 134, 149, 159, 162, 169, 180, 192, 207, 212, 237]}, "(0, 0, ζ)": {"ζ = 0": [-61, 0, 0, 0, 44, 79, 99, 113, 127, 127, 128, 144, 166, 168, 176, 189, 253, 275], "ζ = 1/8*": [-61, 7, 8, 17, 45, 78, 98, 113, 127, 127, 128, 145, 166, 168, 176, 188, 253, 276], "ζ = 1/4*": [-60, 14, 15, 32, 46, 77, 98, 112, 126, 127, 129, 146, 165, 168, 175, 186, 253, 280], "ζ = 3/8*": [-59, 18, 20, 40, 49, 77, 97, 112, 125, 128, 130, 148, 165, 167, 175, 184, 253, 284], "ζ = 1/2": [-59, 19, 22, 43, 51, 76, 96, 112, 125, 128, 131, 149, 166, 167, 174, 184, 252, 285]}}, "density_of_states": {"bin_width_cm-1": 20, "percent_of_modes": [1, 5, 9, 6, 7, 9, 13, 12, 13, 8, 3, 4, 5, 1, 0], "percent_imaginary": 1.7}, "mean_frequency_cm-1": null, "zero_point_energy_meV_per_atom": null, "vibrational_entropy_J_per_K_mol_atoms": null, "isochoric_heat_capacity_J_per_K_mol_atoms": null}, "ground_state": {"method": "r²SCAN+rVV10", "program": "our DFT code", "energy_above_hull_meV_per_atom": 69, "magnetic_order": "none"}, "notes_on_the_results": {"notes": ["The imaginary modes weren't calculated again with more k-points, although too few can make one where the bands are steep.", "There are imaginary modes at 4 of the 8 wavevectors that were calculated. The lowest calculated mode is 61i cm⁻¹ at Γ. It has 90% of its kinetic energy on Ti, and moves the atoms mostly along b. Ti moves furthest. So the crystal, as calculated, would distort at 0 K, unless zero-point motion prevents it. Heat can make such a structure stable, which harmonic phonons can't show.", "The sums over the modes don't count as values, since they need every mode to be real. With every imaginary mode, which is 1.7% of all, taken as a real one of the same size, the sums over the zone give a mean frequency of 134 cm⁻¹, a zero-point energy of 24.9 meV per atom, and at 298 K an entropy of 40.1 and a heat capacity of 23.9 J/(K·mol of atoms)."]}, "run_times": {"this_property": ["Our DFT code, r²SCAN+rVV10 single point, 59 runs: from 13 s (6 atoms, 640 k-points) to 49 s (12 atoms, 320 k-points) on 16 vCPUs (AMD EPYC), summing to 32 min.", "phonopy, phonon spectrum and thermal properties from given force constants (6 atoms): 1 s on 4 vCPUs (Intel Xeon).", "phonopy, phonon density of states from given force constants (6 atoms): 1 s on 4 vCPUs (Intel Xeon).", "phonopy, phonon dispersion from given force constants (6 atoms): 1 s on 4 vCPUs (Intel Xeon).", "Together these used 8.6 vCPU-hours."]}}